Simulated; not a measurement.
{"formula": "AmOF", "space_group": "R-3m", "property": "magnetic ordering temperature, exchange couplings and magnons", "method": {"name": "r²SCAN fit to collinear orders' energies, with a classical Monte Carlo", "program": "The DFT code and UppASD 6.0.2", "known_error": "Our tests had too few crystals with such spins to give its error."}, "notes": ["The couplings are from the energies of collinear orders, with the relaxed crystal held. 20 runs were made, in cells of up to 24 atoms. The k-meshes have 60 to 242 points.", "The Curie–Weiss temperature is much rougher than an ordering temperature, and can have the wrong sign where couplings compete.", "With the same couplings, quantum spins S would have mean-field and Curie–Weiss temperatures (S + 1)/S times as large as these classical ones.", "The remaining notes are on the crystal's structure and ground state.", "Nearly all the compounds of Am from which the hull is built are copies of like elements' compounds, so a missing competing phase is likelier than usual.", "A partly filled 5f shell has several states in r²SCAN, and a calculation can end in one that is up to 0.1 eV per atom above the lowest, with another gap and another ranking of the magnetic orders. In our tests against measurement, r²SCAN bound trivalent americium too weakly, by about 0.8 eV for each Am atom, and tetravalent by 0.4. So it can make americium divalent where it really isn't.", "The ground state's moments on americium are the spins alone, without the orbital moments that spin–orbit coupling brings. In trivalent americium, the usual kind, the orbital moment cancels the spin, so americium may really have no moment.", "r²SCAN puts the filled 5f levels of americium too high and the empty ones too low, so the real gap may be much wider than r²SCAN's, as it was by 1.5 to 2 eV in our tests of three dioxides.", "The ground state's two gaps alone don't show whether spin–orbit coupling has inverted the bands.", "With spin–orbit coupling a gap in r²SCAN is usually too narrow, unless the bands are inverted, so it needn't be nearer the real one than the gap without.", "r²SCAN can choose the wrong magnetic order, or give one to a crystal that really has none."], "structure": {"cell": {"a": 3.95, "c": 19.601}, "sites": [["Am", "6c", 0, 0, 0.2415], ["O", "6c", 0, 0, 0.1231], ["F", "6c", 0, 0, 0.3705]], "relaxed_in": "r²SCAN", "starting_structure": "a guess, made by putting other elements into another crystal's structure, with its cell estimated from like compounds, by learned potentials and a fit to DFT's volumes"}, "values": {"neel_temperature_K": null}, "ground_state": {"method": "r²SCAN", "program": "dft", "energy_above_hull_meV_per_atom": 0, "magnetic_order": "antiferromagnetic"}, "notes_on_the_results": {"notes": ["Because of the f moments of Am, none of the figures below is given as a value.", "They are fitted to E = −Σ J e·e over pairs of unit vectors, so a positive J favours parallel spins. There are 9 couplings, out to 7.0 Å, which take in those of longer bonds. Of the couplings, 2 are too small to tell from none, and taken as none. The fit misses the energies by 0.03 meV per spin, where those energies span 4.1 meV per spin. With only 7 of the couplings it misses by 0.05, so the others may be standing in for something else, and the results are rough. The spins are Am 6.0 μB, by the orders' net moments. Spin–orbit coupling is left out, and the functional describes the f moments of Am badly, so what follows may be far from the truth.", "The chief couplings in meV, each with the first atom's number of such neighbours and how their spins lie: Am–Am −0.38 (3 at 3.72 Å, opposed), −0.37 (6 at 3.95 Å, parallel), −0.57 (3 at 4.26 Å, opposed), −0.28 (3 at 5.42 Å, opposed), −0.02 (3 at 5.81 Å, opposed), −0.06 (6 at 6.71 Å, opposed), +0.02 (6 at 6.92 Å, parallel).", "All of one atom's couplings add up to: Am +1.99 meV. In such a sum each counts as positive where it favours this order. In the model, parallel spins lie 4.1 meV per spin above this order, with the structure held.", "In the model this order is stable against every small turn, so no spiral, canting or other order lies lower.", "In a classical Monte Carlo (UppASD) it orders at 4.4 K, against 7.7 K in mean field. Couplings that oppose this order cancel 53% of those that favour it. The Monte Carlo's figure is sensitive to errors in that share. The Curie–Weiss temperature is −24 K for these classical spins.", "Magnons, by UppASD's linear spin-wave theory without anisotropy: their band is 1.4 meV wide, and long waves travel at 0.71 km/s in the fastest direction and 0.25 in the slowest."]}, "run_times": {"this_property": ["r²SCAN single point, 11 runs (spin-polarised): from 15 s (6 atoms, 242 k-points) to 1.7 min (12 atoms, 120 k-points) on 4 vCPUs, summing to 7.6 min.", "r²SCAN single point, 9 runs (24 atoms, 60 k-points, spin-polarised): 23 to 53 s each on 16 vCPUs (Intel Xeon), summing to 5.5 min.", "UppASD, classical Heisenberg Monte Carlo temperature scan with the model's ground state and spin waves (2 spins and 30 couplings per cell, supercells of some thousands of spins): 14 s on 16 vCPUs (AMD EPYC).", "Together these used 2.0 vCPU-hours."]}}